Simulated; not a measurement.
{"formula": "La5Pd2Ge5", "space_group": "C2/m", "property": "optical response and colour of a metal", "method": {"name": "r²SCAN", "program": "dft", "known_error": "In our tests on 21 metals, its reflectance near 633 nm missed the measured one by 4 percentage points in the median, but by 19 to 28 in copper, TiN and AuAl₂, and in an earlier test by 38 in VN."}, "notes": ["The spectrum is that of independent particles, without local fields or spin–orbit coupling. The free electrons' damping isn't calculated, but taken as 0.1 eV. The transitions between bands are smeared by 0.1 eV, and their lifetimes, which would smooth peaks and dips, are left out.", "A reflectance is a flat surface's at normal incidence, and the colour is that of its mirror reflection in daylight. They and ε are means over polarisations. The film is free-standing and has that mean ε, and the sunlight is AM1.5G. The sphere is far smaller than the wavelength, and a value for a range is a mean over photon energy.", "r²SCAN misplaces the f levels of La, so the transitions from or to them are unreliable.", "The lowest plasmon is taken as the first energy at which ε₁ rises through zero with an ε₂ under 2, or under 5 if that zero is sharp. The strongest peak of energy loss can lie far higher. Over 8 eV ε₁ often grazes zero, so the plasmon can be many eV wide, and another zero could have counted. Its energy hasn't been tested against measurement."], "values": {"unscreened_plasma_energy_of_free_electrons_eV": 1.93, "least_unscreened_plasma_energy_over_polarisations_eV": 1.63, "polarisation_of_plasmon_and_onset": "in the direction in which the crystal conducts best", "lowest_plasmon_eV": 13.52, "interband_onset_eV": null, "reflectance_percent": {"450 nm": 47, "550 nm": 45, "633 nm": 46, "650 nm": 47}, "permittivity_at_633_nm": {"ε1": 4.1, "ε2": 15}, "interband_ε2": {"0.5 eV": 39, "0.75 eV": 41, "1 eV": 35, "1.25 eV": 26, "1.5 eV": 20, "2 eV": 15, "3 eV": 13, "5 eV": 8.4}, "colour_CIELAB": {"L*": 74, "a*": 1, "b*": -1, "C*": 2}, "sunlight_absorbed_by_an_opaque_piece_percent": 49, "daylight_through_a_10_nm_film_percent": 29, "width_of_hyperbolic_range_eV": 0.0, "absorption_of_a_small_sphere_in_water_um2_per_um3": {"400 to 700 nm": 15, "700 to 1350 nm": 5.8}, "mean_interband_ε2_from_800_to_2500_nm": 32}, "structure": {"cell": {"a": 15.802, "b": 4.439, "c": 11.574, "beta": 131.41}, "sites": [["La", "2a", 0, 0, 0], ["La", "4i", 0.1122, 0, 0.4186], ["La", "4i", 0.1943, 0, 0.818], ["Pd", "4i", 0.3564, 0, 0.7446], ["Ge", "2d", 0, 0.5, 0.5], ["Ge", "4i", 0.254, 0, 0.3135], ["Ge", "4i", 0.4408, 0, 0.1603]], "relaxed_in": "r²SCAN", "starting_structure": "a calculated one from the Alexandria database"}, "ground_state": {"method": "r²SCAN", "program": "dft", "energy_above_hull_meV_per_atom": 83, "magnetic_order": "none"}, "notes_on_the_results": {"notes": ["The free electrons' plasma energy is 1.93 eV (2.2 along b, 2.0 at 16° from a and 1.6 at 26° from c). The plasmon is given for light polarised in the direction in which the crystal conducts best. That polarisation's ε₁ first rises through zero at 0.57 eV, but with an ε₂ of 30 that is too damped to count as a plasmon. The lowest zero that is sharp, or has little loss, is the plasmon at 13.52 eV.", "For light polarised in the direction in which the crystal conducts best, the ε₂ of the transitions between bands is already over 1 at 0.3 eV, the lowest energy that is looked at, so no onset is given. A clear window, in which it stays under 1 just above the plasmon, is looked for only where the plasmon lies under 5 eV.", "At 633 nm, by axis, ε is −1.0 + 14i at 14° from c, 4.2 + 18i at 27° from a and 9.1 + 13i along b. Depending on the polarisation, the reflectance runs from 41 to 49%, a contrast of 8 points.", "The absorption of a small sphere of it in water has no strong, clear peak between 0.5 and 5 eV, but rises to 60 μm² per μm³ by 5 eV. The sphere's plasmon needs ε₁ near −3.5 and a small ε₂.", "From 2.49 eV to 4.11 eV, ε₁ is negative for one polarisation and positive for another, and that is the widest of several such stretches. But to count as hyperbolic it has to be larger in size than ε₂ in both, and no such range is 0.05 eV wide. Within that stretch it comes nearest at 3.28 eV, where ε is −2.8 + 11i at 62° from a and 2.6 + 11i at 21° from c."]}, "run_times": {"this_property": ["r²SCAN single point with independent-particle optics (12 atoms, 225 k-points, 235 bands, k·p interpolation between the k-points): 3.1 min on 16 vCPUs (Intel Xeon)."]}}